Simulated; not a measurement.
{"formula": "Ba2GaUO6", "space_group": "Fm-3m", "property": "refractive index and optical absorption", "method": {"name": "r²SCAN+U by independent particles, moved to HSE06's gap, without excitons, local fields, phonons or spin–orbit coupling", "program": "dft", "known_error": "We have no test on magnets, and in our tests on 54 other crystals with direct gaps over 1.2 eV, it missed the refractive index measured below the gap by 3% on average."}, "notes": ["In a magnet one shift for all transitions is crude, and those within an ion's own shell, which colour many such crystals, are missing. With uranium, spin–orbit coupling could lower the edge by anything from almost nothing to about 1.2 eV, and no value from this spectrum is corrected for that. If p, d or f levels of uranium form a band edge, spin–orbit coupling mixes them, which can brighten a weak or forbidden transition, though not one that parity forbids. r²SCAN+U misplaces the f levels of uranium, so the transitions from or to them are unreliable.", "Spin–orbit coupling, which is left out, splits a partly filled f shell, and may change the gap and this spectrum markedly.", "The onsets share the error of HSE06's gap. We have no test on such magnets, and in our tests on four magnetic dioxides of actinides HSE06 missed the measured gap by 0.3 eV on average.", "The remaining notes are on the crystal's structure and ground state.", "The ground state's moments on uranium are the spins alone, without the orbital moments that spin–orbit coupling brings. The real moments on uranium, and their order, may be quite different, or they may vanish.", "In our tests on UO₂, CeO₂ and CeF₃, the gap in r²SCAN+U was about 1 to 3 eV too narrow (against the measured gaps in Chen and Kaltsoyannis, J. Phys. Chem. C 126, 11426, 2022; Lukens et al., Chemical Science, 2023; and Itoh et al., Journal of Luminescence, 2009).", "With spin–orbit coupling a gap in r²SCAN+U is usually too narrow, so it needn't be nearer the real one than the gap without.", "r²SCAN+U can choose the wrong magnetic order, or give one to a crystal that really has none."], "caution": "Some of these results are doubtful; see the notes after them.", "structure": {"cell": {"a": 8.33}, "sites": [["Ba", "8c", 0.25, 0.25, 0.25], ["Ga", "4a", 0, 0, 0], ["U", "4b", 0.5, 0.5, 0.5], ["O", "24e", 0.2421, 0, 0]], "relaxed_in": "r²SCAN+U (U = 1 eV on uranium)", "starting_structure": "a calculated one from the Alexandria database"}, "values": {"refractive_index_at_long_wavelengths": 2.03, "electronic_permittivity": 4.12, "refractive_index_at_589_nm": 2.07, "abbe_number": 39, "onset_of_direct_absorption_at_1_per_μm_eV": 5.38, "onset_above_band_gap_eV": 1.36, "onset_of_direct_absorption_at_10_per_μm_eV": 5.51, "direct_absorption_at_589_nm_per_μm": 0, "efficiency_of_an_ideal_solar_cell_0.5_μm_thick_by_direct_absorption_percent": 0.0}, "ground_state": {"method": "r²SCAN+U", "program": "dft", "energy_above_hull_meV_per_atom": 0, "magnetic_order": "antiferromagnetic"}, "notes_on_the_results": {"notes": ["Every transition is moved up by 1.35 eV, which makes the least direct gap 4.03 eV, as in HSE06. That is also its band gap, to within 0.02 eV.", "The transition across r²SCAN+U's least direct gap is forbidden or nearly so: its Kane energy 2|p|²/m is under 0.01 eV. No transition at that point up to 3.0 eV higher has a mean Kane energy of 1 eV.", "Direct absorption that is under 1 per μm, but can still matter in a thick piece, begins at the least direct gap of 4.03 eV.", "The polarisations' onsets lie close together: their spread, from where one reaches 1 per μm to where all do, is 0.01 eV.", "Up to 11 eV, the mean ε₂, smoothed by 0.1 eV, has peaks of 2.1 at 5.7 eV, 4.4 at 7.0 eV and 7.4 at 9.0 eV.", "The order of its spins splits polarisations that the given structure makes alike, so the spread of the onsets is unsure, and the birefringence may owe something to that order."]}, "run_times": {"this_property": ["HSE06 single point with band energies, 2 runs (20 atoms, 36 k-points, bands at 3 k-points, spin-polarised): 4.6 to 4.7 min each on 16 vCPUs (Intel Xeon).", "PBEsol+U single point, 2 runs (20 atoms, 16 k-points, spin-polarised): 17 s each on 4 vCPUs (Intel Xeon).", "PBEsol+U search for the lowest filling of the orbitals (20 atoms, 16 k-points, spin-polarised, light settings): 10 s on 4 vCPUs (Intel Xeon).", "r²SCAN+U single point with independent-particle optics, 2 runs (20 atoms, 256 k-points, spin-polarised): 67 s (1 k-point for the optics, 76 empty bands) and 43 min (106 empty bands, k·p interpolation between the k-points) on 16 vCPUs (Intel Xeon).", "Together these used 14 vCPU-hours."]}}